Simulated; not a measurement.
{"series": "CH2C(O)CHCO* → CH2C(CH)O* + CO*, on the clean faces of conductors", "what_changes": "the face", "about": "These values are gathered from the members' own records, and the series may have further members that aren't given here. A pair of members is compared in the methods that have both. The methods disagree on it if two put it in opposite orders, each by more than any stated margin, and it's otherwise too close to tell if one is within that margin. Signs are counted likewise. A percentage is null where the mean size is within the margin. Agreement between methods doesn't show that they're right.", "quantities": [{"quantity": "the reaction's energy, in eV", "methods_and_checks": ["Plane-wave PAW DFT. rev-vdW-DF2 made the structures and vibrations, from starts that learned potentials proposed, and r²SCAN+rVV10, optB88-vdW and RPBE are single points on those structures. optB88-vdW is close kin to rev-vdW-DF2, so their agreement shows little, and RPBE has no dispersion, so it binds large fragments too weakly. A star marks what is adsorbed. Each fragment is alone in its cell on a clean face, where a film that grows is crowded and rough. Energies are electronic, with no zero-point energy unless they say so. Against 9 binding energies of H, O and small molecules on Ru, Rh and Ir, derived from measurements, the mean absolute error was 0.33 eV (29% of the mean size) in rev-vdW-DF2, 0.49 (43%) in r²SCAN+rVV10, 0.33 (29%) in optB88-vdW and 0.29 (25%) in RPBE. In rev-vdW-DF2, all of them were too strong. RPBE's error is mostly that of NH₃ and two alkanes, which it binds too weakly or not at all. In rev-vdW-DF2, 7 differences between them of over 0.2 eV (0.61 on average) were 25% off, and 100% had the right sign. So rev-vdW-DF2 missed our pass mark (0.2 eV and 25%, with differences under 50% off and 85% right in sign). Trends between faces are barely tested. No measured case had a halogen, a precursor or a large ligand, or was on Mo or a compound."], "members": [{"member": "Ni(111)", "rev-vdW-DF2": -0.39, "r²SCAN+rVV10": -0.12, "optB88-vdW": -0.4, "RPBE": -0.54}, {"member": "Pt(111)", "rev-vdW-DF2": -0.48, "r²SCAN+rVV10": -0.47, "optB88-vdW": -0.45, "RPBE": -0.73}, {"member": "Rh(111)", "rev-vdW-DF2": -0.26, "r²SCAN+rVV10": -0.28, "optB88-vdW": -0.23, "RPBE": -0.44}, {"member": "Ru(0001)", "rev-vdW-DF2": -0.06, "r²SCAN+rVV10": -0.09, "optB88-vdW": -0.07, "RPBE": -0.34}], "agreement": {"margin": 0.05, "all methods but RPBE": {"on_each_member's_sign": {"agree": 4, "disagree": 0}, "on_each_pair's_order": {"agree": 3, "disagree": 1, "too_close_to_tell": 2}}, "all methods": {"on_each_member's_sign": {"agree": 4, "disagree": 0}, "on_each_pair's_order": {"agree": 3, "disagree": 1, "too_close_to_tell": 2}}, "r²SCAN+rVV10 against rev-vdW-DF2": {"on_each_member's_sign": {"agree": 4, "disagree": 0}, "on_each_pair's_order": {"agree": 4, "disagree": 1, "too_close_to_tell": 1}, "mean_difference": 0.0575, "mean_absolute_difference_as_percent_of_the_mean_size": 27.7, "mean_absolute_difference_in_changes_between_members_as_percent_of_their_mean_size": 66.9}, "optB88-vdW against rev-vdW-DF2": {"on_each_member's_sign": {"agree": 4, "disagree": 0}, "on_each_pair's_order": {"agree": 5, "disagree": 0, "too_close_to_tell": 1}, "mean_difference": 0.01, "mean_absolute_difference_as_percent_of_the_mean_size": 6.7, "mean_absolute_difference_in_changes_between_members_as_percent_of_their_mean_size": 11.5}, "RPBE against rev-vdW-DF2": {"on_each_member's_sign": {"agree": 4, "disagree": 0}, "on_each_pair's_order": {"agree": 6, "disagree": 0}, "mean_difference": -0.215, "mean_absolute_difference_as_percent_of_the_mean_size": 72.3, "mean_absolute_difference_in_changes_between_members_as_percent_of_their_mean_size": 33.1}}}, {"quantity": "the barrier, as the rise from the reactants to the highest of them, the top and the products, in eV", "methods_and_checks": ["Plane-wave PAW DFT. rev-vdW-DF2 made the structures and vibrations, from starts that learned potentials proposed, and r²SCAN+rVV10, optB88-vdW and RPBE are single points on those structures. optB88-vdW is close kin to rev-vdW-DF2, so their agreement shows little, and RPBE has no dispersion, so it binds large fragments too weakly. A star marks what is adsorbed. Each fragment is alone in its cell on a clean face, where a film that grows is crowded and rough. Energies are electronic, with no zero-point energy unless they say so. Against 15 barriers of small molecules on Ru, Rh, Ir and NiAl, derived from measurements (three are those of functionals that match molecular beams, one of them RPBE), the mean absolute error was 0.41 eV (46% of the mean size) in rev-vdW-DF2, 0.50 (55%) in r²SCAN+rVV10, 0.35 (39%) in optB88-vdW and 0.16 (18%) in RPBE. On average rev-vdW-DF2 put the 7 from the gas 0.56 eV (77%) too low, the 5 splittings on the surface 0.29 eV (31%) too low and the 3 recombinations 0.28 eV (22%) too high. In rev-vdW-DF2, 29 differences between them of over 0.2 eV (0.87 on average) were 58% off, and 86% had the right sign. So rev-vdW-DF2 missed our pass mark (0.2 eV and 25%, with differences under 50% off and 85% right in sign). RPBE met it. Trends between faces are barely tested. No measured case had a halogen, a precursor or a large ligand, or was on Mo or a silicide."], "members": [{"member": "Ni(111)", "rev-vdW-DF2": 0.61, "r²SCAN+rVV10": 0.84, "optB88-vdW": 0.62, "RPBE": 0.52}, {"member": "Pt(111)", "rev-vdW-DF2": 0.91, "r²SCAN+rVV10": 1.04, "optB88-vdW": 0.88, "RPBE": 0.64}, {"member": "Rh(111)", "rev-vdW-DF2": 0.82, "r²SCAN+rVV10": 0.91, "optB88-vdW": 0.81, "RPBE": 0.6}, {"member": "Ru(0001)", "rev-vdW-DF2": 0.93, "r²SCAN+rVV10": 0.96, "optB88-vdW": 0.96, "RPBE": 0.76}], "agreement": {"margin": 0.05, "all methods but RPBE": {"on_each_member's_sign": {"agree": 4, "disagree": 0}, "on_each_pair's_order": {"agree": 4, "disagree": 1, "too_close_to_tell": 1}}, "all methods": {"on_each_member's_sign": {"agree": 4, "disagree": 0}, "on_each_pair's_order": {"agree": 3, "disagree": 1, "too_close_to_tell": 2}}, "r²SCAN+rVV10 against rev-vdW-DF2": {"on_each_member's_sign": {"agree": 4, "disagree": 0}, "on_each_pair's_order": {"agree": 4, "disagree": 0, "too_close_to_tell": 2}, "mean_difference": 0.12, "mean_absolute_difference_as_percent_of_the_mean_size": 14.7, "mean_absolute_difference_in_changes_between_members_as_percent_of_their_mean_size": 61.0}, "optB88-vdW against rev-vdW-DF2": {"on_each_member's_sign": {"agree": 4, "disagree": 0}, "on_each_pair's_order": {"agree": 5, "disagree": 0, "too_close_to_tell": 1}, "mean_difference": 0.0, "mean_absolute_difference_as_percent_of_the_mean_size": 2.4, "mean_absolute_difference_in_changes_between_members_as_percent_of_their_mean_size": 19.0}, "RPBE against rev-vdW-DF2": {"on_each_member's_sign": {"agree": 4, "disagree": 0}, "on_each_pair's_order": {"agree": 4, "disagree": 0, "too_close_to_tell": 2}, "mean_difference": -0.188, "mean_absolute_difference_as_percent_of_the_mean_size": 22.9, "mean_absolute_difference_in_changes_between_members_as_percent_of_their_mean_size": 56.2}}}]}